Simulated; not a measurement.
{"material": "A free film of polar orthorhombic (Pca2₁) ZrO2 with (100) faces, 6 layers of cations thick, in a 1×2 cell, at its crystal's own lattice, bare, doped with 1 × (1 N for O and 1 F for O) in the cell", "series": ["A free film of polar orthorhombic (Pca2₁) ZrO2 with (100) faces, 6 layers of cations thick, in a 1×2 cell, at its crystal's own lattice, bare, doped with 1 × (a dopant's neutral group) in the cell. What changes is the dopant.", "A free film of ZrO2, 6 layers of cations thick, with 4 in each, at its crystal's own lattice, doped with 1 × (1 N for O and 1 F for O) in the cell. What changes is the phase and its face.", "A free film of a compound in the phase polar orthorhombic (Pca2₁) with (100) faces, 6 layers of cations thick, in a 1×2 cell, at its crystal's own lattice, bare, doped with 1 × (1 N for O and 1 F for O) in the cell. What changes is the compound."], "method": "Plane-wave PAW DFT in VASP 6.6.1, with static nuclei and a 600 eV cutoff, on a neutral periodic film of Zr24O46NF with 14 Å of vacuum and a dipole correction. It was cut from the crystal's r²SCAN+rVV10 structure (indexed on a cell of 5.273, 5.062 and 5.085 Å at 90.0°, 90.0° and 90.0°), with a face of 5.062 × 10.169 Å at 90.0°. Energies are on a 2×1 k-mesh that is shifted off Γ. Levels are on a 2×1 one with Γ, which can miss a band's edge, and so are HSE06's energies, as differences from r²SCAN+rVV10's. One-shot HSE06 is HSE06's energy and levels on r²SCAN+rVV10's orbitals, without self-consistency. There is no vibrational energy, substrate or electrode. The cell has 24 cation sites, 4 in each layer, so the dopants aren't dilute. At each depth the learned potential PET-MAD, with an electrostatic term of ours, searched their sites and surroundings, from the undoped film's r²SCAN+rVV10 structure. The dopants stay in the named layers of cations, or for an anion beside them, and anything that only balances their charge may lie about a layer further. The middle is only 2 layers under a face's, so it isn't the bulk. It is both central layers, which dopants may share, so the sign of the vacuum's step there can depend on which the search took. r²SCAN+rVV10 relaxed the lowest few, with every atom free and steps from PET-MAD, and the other functionals' values are single points on the lowest that keeps the phase, or failing that the lowest. For the solution energy the undoped film takes up 1 HF and 1 NH3 and gives off 2 H2O, with molecules as free ones at 0 K. By our own mark, a doped film keeps its phase if the bonds of the half of its cations that lie furthest from the dopants are, as vectors, within 0.16 Å of the undoped film's on average.", "known_errors": ["r²SCAN+rVV10's segregation energies, against 4 estimated from annealed surfaces (Y in ZrO2 and Al2O3, Ca in MgO and Mg in Al2O3): 143% off on average (our mark is 50%), and 3 are too large in size; 4 of 4 have the right sign. This missed our marks. Their trends across dopants, and the solution energies, are unchecked.", "The crystals' ionisation energies in HSE06, one-shot or self-consistent, against 9 from photoemission on oxides and GaN: 7% off on average (our mark is 10%), and 3 are too large in size; the changes between them are 71% off (mark 50%), and 24 of 27 go the right way. This missed our marks.", "A search with twice the effort, from another seed, found a lower form, by over 0.05 eV a cell, in 3 of 35 of the dopants' depths that keep their phase. The largest gain was 1.05 eV a cell, or 70% of their mean solution energy.", "In PBEsol, Quantum ESPRESSO's energies for each area differ from VASP's by 1.1% on average, in 82 of our bare films.", "On average over the 319 of our bare ZrO2 films that had both, one-shot HSE06 differs from self-consistent HSE06 by 0.2% in the energy for each area, +0.05 eV (+0.6%) in the ionisation energy and +0.12 eV (+2.4%) in the gap.", "A dopant's own empty level may be further off. One-shot gaps are wider than self-consistent ones by 10% in TiO2, 32% in CeO2, and within 5% of them in our other compounds that had both.", "A doped film often has several nearly tied forms, and which is lowest can change the vacuum's step by 1 eV, or as much as its whole size."], "doubts": ["Some of these results are doubtful; see the notes after them."], "thickness_at_the_crystal's_density_nm": 1.58, "segregation_energy_eV_per_N": {"about": "The film's energy with the dopants there, over that with them in its middle.", "in the top layer": {"r²SCAN+rVV10": -0.812, "r²SCAN": -0.79, "PBEsol": -0.825, "LDA": -0.856, "one-shot HSE06": -0.875, "methods_agree_on_the_sign": "yes"}, "in the second layer": {"r²SCAN+rVV10": -0.112, "r²SCAN": -0.103, "PBEsol": -0.119, "LDA": -0.124, "one-shot HSE06": -0.12, "methods_agree_on_the_sign": "yes"}}, "about_the_edges": "Against the vacuum beside each face. The film's own edges are its last filled and first empty levels, wherever in the film they lie.", "the_undoped_film's_own_edges_eV": {"r²SCAN+rVV10": {"top": {"ionisation_energy": 7.57, "electron_affinity": 3.57}, "bottom": {"ionisation_energy": 7.57, "electron_affinity": 3.57}, "gap": 4.01}, "one-shot HSE06": {"top": {"ionisation_energy": 8.34, "electron_affinity": 3.12}, "bottom": {"ionisation_energy": 8.34, "electron_affinity": 3.12}, "gap": 5.21}}, "about_the_sites": "Coordinations are Hoppe's effective ones, with their weighted bond lengths, and charges are Bader's.", "with_the_dopants": {"in the top layer": {"search": "PET-MAD relaxed 574 starts, of which 55 left the phase, and r²SCAN+rVV10 relaxed 3. Of PET-MAD's starts, 2 came from the forms that like dopants or hosts take. The others ended +0.05 and +0.13 eV from this one.", "r²SCAN+rVV10_change_in_the_bonds_far_from_them_A": 0.01, "that_change_in_each_layer_from_the_top_A": [0.14, 0.08, 0.04, 0.02, 0.01, 0.01], "solution_energy_eV_per_N": {"r²SCAN+rVV10": 1.099, "r²SCAN": 1.111, "PBEsol": 0.936, "LDA": 0.942, "one-shot HSE06": 0.947, "methods_agree_on_the_sign": "yes"}, "change_from_the_undoped_film_in_the_top's_vacuum_over_the_bottom's_eV": {"r²SCAN+rVV10": -0.41, "r²SCAN": -0.41, "PBEsol": -0.38, "LDA": -0.38}, "the_film's_own_edges_eV": {"r²SCAN+rVV10": {"top": {"ionisation_energy": 7.04, "electron_affinity": 3.32}, "bottom": {"ionisation_energy": 7.44, "electron_affinity": 3.73}, "gap": 3.72}, "one-shot HSE06": {"top": {"ionisation_energy": 7.65, "electron_affinity": 2.89}, "bottom": {"ionisation_energy": 8.05, "electron_affinity": 3.29}, "gap": 4.76}}, "r²SCAN+rVV10_sites": [{"what": "N", "depth_under_the_top_layer_A": 1.02, "as": "1 N on 4 cations at 2.18 Å, -1.67 e"}, {"what": "F", "depth_under_the_top_layer_A": -0.88, "distances_to_those_before_A": [3.06], "as": "1 F on 2 cations at 2.23 Å, -0.81 e"}]}, "in the second layer": {"search": "PET-MAD relaxed 573 starts, of which 254 left the phase, and r²SCAN+rVV10 relaxed 4. Of PET-MAD's starts, 1 came from the forms that like dopants or hosts take. The others ended -0.11 (out of the phase), +0.10 and +0.20 eV from this one.", "r²SCAN+rVV10_change_in_the_bonds_far_from_them_A": 0.02, "that_change_in_each_layer_from_the_top_A": [0.09, 0.11, 0.07, 0.03, 0.02, 0.01], "solution_energy_eV_per_N": {"r²SCAN+rVV10": 1.799, "r²SCAN": 1.797, "PBEsol": 1.642, "LDA": 1.673, "one-shot HSE06": 1.702, "methods_agree_on_the_sign": "yes"}, "change_from_the_undoped_film_in_the_top's_vacuum_over_the_bottom's_eV": {"r²SCAN+rVV10": -0.33, "r²SCAN": -0.33, "PBEsol": -0.3, "LDA": -0.3}, "the_film's_own_edges_eV": {"r²SCAN+rVV10": {"top": {"ionisation_energy": 7.2, "electron_affinity": 3.53}, "bottom": {"ionisation_energy": 7.53, "electron_affinity": 3.86}, "gap": 3.67}, "one-shot HSE06": {"top": {"ionisation_energy": 7.81, "electron_affinity": 3.09}, "bottom": {"ionisation_energy": 8.14, "electron_affinity": 3.42}, "gap": 4.72}}, "r²SCAN+rVV10_sites": [{"what": "F", "depth_under_the_top_layer_A": 1.93, "as": "1 F on 3 cations at 2.29 Å, -0.82 e"}, {"what": "N", "depth_under_the_top_layer_A": 3.87, "distances_to_those_before_A": [2.91], "as": "1 N on 4 cations at 2.15 Å, -1.66 e"}]}, "in the middle": {"search": "PET-MAD relaxed 573 starts, of which 290 left the phase, and r²SCAN+rVV10 relaxed 4. Of PET-MAD's starts, 1 came from the forms that like dopants or hosts take. The others ended -0.14 (out of the phase), +0.01 and +0.06 eV from this one.", "r²SCAN+rVV10_change_in_the_bonds_far_from_them_A": 0.02, "that_change_in_each_layer_from_the_top_A": [0.01, 0.03, 0.08, 0.1, 0.05, 0.02], "solution_energy_eV_per_N": {"r²SCAN+rVV10": 1.911, "r²SCAN": 1.901, "PBEsol": 1.762, "LDA": 1.797, "one-shot HSE06": 1.822, "methods_agree_on_the_sign": "yes"}, "change_from_the_undoped_film_in_the_top's_vacuum_over_the_bottom's_eV": {"r²SCAN+rVV10": 0.14, "r²SCAN": 0.14, "PBEsol": 0.12, "LDA": 0.13}, "the_film's_own_edges_eV": {"r²SCAN+rVV10": {"top": {"ionisation_energy": 7.55, "electron_affinity": 3.71}, "bottom": {"ionisation_energy": 7.41, "electron_affinity": 3.57}, "gap": 3.84}, "one-shot HSE06": {"top": {"ionisation_energy": 8.22, "electron_affinity": 3.27}, "bottom": {"ionisation_energy": 8.08, "electron_affinity": 3.12}, "gap": 4.96}}, "r²SCAN+rVV10_sites": [{"what": "F", "depth_under_the_top_layer_A": 7.31, "as": "1 F on 3 cations at 2.25 Å, -0.82 e"}, {"what": "N", "depth_under_the_top_layer_A": 6.58, "distances_to_those_before_A": [2.56], "as": "1 N on 4 cations at 2.16 Å, -1.68 e"}]}}, "r²SCAN+rVV10_structure_with_the_dopants_in_the_top_layer": {"cell_A": [[5.062, 0.0, 0.0], [0.0, 10.169, 0.0], [0.0, 0.0, 29.4]], "fractional_positions": {"O": "0.5187 0.9909 0.7613; 0.4734 0.4930 0.7598; 0.0171 0.7628 0.7561; 0.9503 0.5316 0.6990; 0.9614 0.0297 0.6988; 0.4933 0.7445 0.6916; 0.4819 0.9923 0.6727; 0.4782 0.4995 0.6712; 0.9685 0.7821 0.6629; 0.9419 0.2924 0.6610; 0.0595 0.0440 0.6094; 0.0638 0.5419 0.6093; 0.5316 0.7483 0.5967; 0.5347 0.2466 0.5945; 0.5369 0.4976 0.5834; 0.5301 0.9975 0.5834; 0.0565 0.7924 0.5707; 0.0622 0.2937 0.5701; 0.9434 0.5436 0.5190; 0.9406 0.0435 0.5189; 0.4682 0.7470 0.5056; 0.4689 0.2470 0.5046; 0.4706 0.4968 0.4936; 0.4693 0.9969 0.4934; 0.9405 0.7936 0.4801; 0.9421 0.2928 0.4799; 0.0567 0.5412 0.4284; 0.0567 0.0410 0.4283; 0.5302 0.7467 0.4159; 0.5311 0.2468 0.4154; 0.5283 0.4963 0.4020; 0.5280 0.9963 0.4019; 0.0553 0.7886 0.3904; 0.0560 0.2888 0.3903; 0.9572 0.5314 0.3368; 0.9570 0.0313 0.3367; 0.4802 0.7463 0.3276; 0.4803 0.2463 0.3273; 0.4815 0.4953 0.3077; 0.4813 0.9953 0.3077; 0.9619 0.7747 0.3004; 0.9621 0.2746 0.3003; 0.0018 0.5073 0.2442; 0.0017 0.0072 0.2442; 0.4926 0.7434 0.2389; 0.4928 0.2434 0.2387", "F": "0.9922 0.2561 0.7538", "Zr": "0.2506 0.6241 0.7272; 0.2840 0.1066 0.7259; 0.7555 0.8729 0.7228; 0.7081 0.3818 0.7191; 0.7329 0.1269 0.6405; 0.7450 0.6222 0.6388; 0.2665 0.3671 0.6307; 0.2614 0.8746 0.6291; 0.2663 0.6195 0.5499; 0.2646 0.1215 0.5492; 0.7354 0.8719 0.5395; 0.7374 0.3708 0.5393; 0.7375 0.6215 0.4594; 0.7366 0.1213 0.4590; 0.2642 0.8704 0.4494; 0.2656 0.3705 0.4493; 0.2611 0.6218 0.3683; 0.2611 0.1219 0.3682; 0.7395 0.8706 0.3594; 0.7395 0.3706 0.3594; 0.7422 0.6249 0.2756; 0.7420 0.1249 0.2755; 0.2561 0.8694 0.2706; 0.2564 0.3694 0.2706", "N": "0.4665 0.2455 0.6892"}}, "notes_on_the_results": {"doubts": ["The film with the dopants in the second layer is only metastable. Another, in which the bonds far from them change by 0.33 Å, lies 0.11 eV a cell lower in r²SCAN+rVV10. No barrier towards the lower film was calculated, so this one may only rest on a shoulder on the way there.", "The film with the dopants in the middle is only metastable. Another, in which the bonds far from them change by 0.32 Å, lies 0.14 eV a cell lower in r²SCAN+rVV10. No barrier towards the lower film was calculated, so this one may only rest on a shoulder on the way there.", "The undoped film may have such a lower form too, whether or not its own record has found one, so this doesn't show that the dopants cause it."]}, "run_times": ["a crystal's r²SCAN+rVV10 relaxation in VASP, with steps from PET-MAD (12 atoms): 1,361 s on 16 vCPUs (AMD EPYC).", "a search of the faces with the learned potential PET-MAD, 4 runs (36 to 72 atoms): 157 to 364 s each on 16 vCPUs (AMD EPYC, Intel Xeon).", "a film's r²SCAN+rVV10 relaxation in VASP, with steps from PET-MAD, 15 runs (36 to 72 atoms): 689 to 1,897 s each on 16 vCPUs (AMD EPYC, Intel Xeon).", "a search of the dopants' sites with the learned potential PET-MAD, 12 runs (72 atoms): 164 to 358 s each on 32 vCPUs (AMD EPYC, Intel Xeon).", "a search of the dopants' sites with the learned potential PET-MAD, 3 runs (72 atoms): 30 to 75 s each on 8 vCPUs (AMD EPYC, Intel Xeon).", "a film's single points in VASP, in r²SCAN+rVV10, r²SCAN, PBEsol and the LDA, with Bader's charges by critic2, 4 runs (72 atoms): 1,187 to 1,876 s each on 16 vCPUs (AMD EPYC).", "a film's one-shot HSE06 single point in VASP, after one in r²SCAN+rVV10, 4 runs (72 atoms): 1,070 to 1,255 s each on 16 vCPUs (AMD EPYC, Intel Xeon).", "a crystal's single points in VASP, in r²SCAN+rVV10, r²SCAN, PBEsol and the LDA, with Bader's charges by critic2 (24 atoms): 497 s on 8 vCPUs (AMD EPYC).", "a crystal's one-shot HSE06 single point in VASP, after one in r²SCAN+rVV10 (24 atoms): 267 s on 16 vCPUs (AMD EPYC).", "a molecule's r²SCAN+rVV10 relaxation in VASP, and its single points in the other functionals, 3 runs (2 to 4 atoms): 344 to 496 s each on 16 vCPUs (AMD EPYC, Intel Xeon)."]}